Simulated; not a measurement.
{"formula": "Ra2Fe(HP2O7)(P2O7)", "space_group": "P1", "property": "effective masses", "method": {"name": "r²SCAN+U without spin–orbit coupling or phonons, as the bare bands' conductivity masses, averaged over each edge's carriers at 300 K", "program": "The DFT code and BoltzTraP2 26.3.1"}, "notes": ["A carrier's mass is the harmonic mean over directions.", "The distance to the next band is the least at one k-point, among the states within 0.1 eV of the edge.", "Spin–orbit coupling on its heavy atoms can change the masses markedly.", "The moments are held in their order, which a real crystal may have lost at 300 K. Another order, even of nearly the same energy, can halve or double a heavy mass.", "Values are capped at 50 mₑ. A heavier mass is only rough, and the interpolation's noise can make it far too light.", "These masses can depend strongly on the U, and with the same U two codes differed by a quarter in one of our tests. Real carriers in such a crystal may hop as small polarons, which are left out.", "The remaining notes are on the crystal's structure and ground state.", "Nearly all the compounds of Ra from which the hull is built are copies of like elements' compounds, so a missing competing phase is likelier than usual.", "In our tests on oxides, the gap in r²SCAN with a U missed measured ones by 0.5 eV on average, and was about as often too wide as too narrow.", "r²SCAN+U can choose the wrong magnetic order, or give one to a crystal that really has none."], "caution": "Some of these results are doubtful; see the notes after them.", "structure": {"cell": {"a": 4.885, "b": 7.776, "c": 8.738, "alpha": 108.3, "beta": 97.16, "gamma": 105.78}, "sites": [["Ra", "1a", 0, 0, 0], ["Ra", "1a", 0.3131, 0.9452, 0.4819], ["Fe", "1a", 0.1514, 0.468, 0.7342], ["H", "1a", 0.1849, 0.4903, 0.2272], ["P", "1a", 0.5346, 0.6346, 0.1083], ["P", "1a", 0.6055, 0.2876, 0.8768], ["P", "1a", 0.7025, 0.648, 0.5965], ["P", "1a", 0.7794, 0.2984, 0.3613], ["O", "1a", 0.3158, 0.6173, 0.2225], ["O", "1a", 0.383, 0.5991, 0.606], ["O", "1a", 0.4108, 0.6696, 0.9561], ["O", "1a", 0.4138, 0.3103, 0.7374], ["O", "1a", 0.4894, 0.143, 0.2716], ["O", "1a", 0.4959, 0.0868, 0.8773], ["O", "1a", 0.5688, 0.4261, 0.049], ["O", "1a", 0.7302, 0.506, 0.4256], ["O", "1a", 0.8118, 0.8484, 0.594], ["O", "1a", 0.818, 0.7887, 0.2054], ["O", "1a", 0.8953, 0.6286, 0.7381], ["O", "1a", 0.898, 0.2671, 0.5193], ["O", "1a", 0.9267, 0.3429, 0.8726], ["O", "1a", 0.9934, 0.3203, 0.2521]], "relaxed_in": "r²SCAN+U (U = 2.5 eV on Fe)", "starting_structure": "a guess, made by putting other elements into another crystal's structure, with its cell estimated from like compounds, by learned potentials and a fit to DFT's volumes"}, "values": {"electron_mass_mₑ": "over 50", "electron_masses_by_direction_mₑ": {"along [011]": "over 50", "at 23° from the normal to the bc plane": "over 50", "at 14° from [11−1]": "over 50"}, "electron_density_of_states_mass_mₑ": 32, "effective_density_of_conduction_states_at_300_K_per_cm3": 4.5e+21, "distance_to_the_next_conduction_band_of_its_spin_eV": 0.02, "hole_mass_mₑ": 16, "hole_masses_by_direction_mₑ": {"at 17° from [101]": 7.4, "at 9° from [110]": 23, "at 13° from [1−1−1]": "over 50"}, "hole_density_of_states_mass_mₑ": 14, "effective_density_of_valence_states_at_300_K_per_cm3": 1.3e+21, "distance_to_the_next_valence_band_of_its_spin_eV": 0.03}, "ground_state": {"method": "r²SCAN+U", "program": "dft", "energy_above_hull_meV_per_atom": 0, "magnetic_order": "antiferromagnetic"}, "notes_on_the_results": {"notes": ["Electrons: 810 mₑ along [011], 7000 at 23° from the normal to the bc plane and 21000 at 14° from [11−1], with a harmonic mean of 2100. Their density-of-states mass, with all bands and valleys, is 31.8 mₑ. At the edge's own wavevector, the next band of its spin lies 0.03 eV higher. Among the states within 0.1 eV of the edge, that vertical distance falls to about 0.02 eV.", "Holes: 7.43 mₑ at 17° from [101], 22.9 at 9° from [110] and 190 at 13° from [1−1−1], with a harmonic mean of 16.3. Their density-of-states mass, with all bands and valleys, is 14.0 mₑ. At the edge's own wavevector, the next band of its spin lies 0.13 eV lower. Among the states within 0.1 eV of the edge, that vertical distance falls to about 0.03 eV.", "The magnetic cell is twice as large as the crystal's primitive cell. That folds the bands, so the next band can be the same one, brought from another wavevector.", "The remaining notes are on the crystal's structure and ground state.", "The crystal's relaxation moved far from the starting structure."], "on_the_method": {"known_error": "We have no test on magnets or on bands as narrow as its electrons' and holes', whose masses depend strongly on the functional and the U, and whose real carriers often hop as small polarons."}}, "run_times": {"this_property": ["r²SCAN+U single point with band energies, 5 runs (44 atoms, 80 k-points, spin-polarised): from 6.5 min (bands at 1 k-point) to 33 min (bands at 320 k-points) on 16 vCPUs (Intel Xeon), summing to 98 min.", "BoltzTraP2, band interpolation and Boltzmann transport (44 atoms, 18 bands, 296 irreducible k-points): 7 s on 4 vCPUs (AMD EPYC).", "Together these used 26 vCPU-hours."]}}